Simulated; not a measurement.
{"formula": "Pu(SO4)(TeO3)", "space_group": "P2_1/c", "property": "electronic permittivity and Born charges", "method": {"name": "HSE06 perturbation theory, with the ions held, on the structure from r²SCAN+rVV10, in its magnetic order", "program": "dft", "known_error": "In our tests of HSE06 on 15 magnetic insulators, beside four in which it gave no value or didn't finish, the electronic permittivity was typically 6% from the measured one, and no crystal's mean error was much over 10%, except in two compounds of Eu, whose values were 20 and 51% too high, but no tested crystal was made of layers or chains."}, "notes": ["The indices and the reflectance, at normal incidence, hold well below the gap and above the vibrations, and the polarisability is by Clausius and Mossotti's relation. A single permittivity is a mean over directions, and the single index and the reflectance follow from the mean electronic permittivity. The principal indices are listed lowest first, and the birefringence is their spread.", "Tensors have x along a and y in the plane of a and b, and a Born tensor is that of the atom at its site's listed position, with a row for each direction of the field. An element's sites are numbered in the structure's order.", "The structure's stability wasn't tested in HSE06.", "The values leave out spin–orbit coupling.", "The remaining notes are on the crystal's structure and ground state.", "A partly filled 5f shell has several states in r²SCAN, and a calculation can end in one that is up to 0.1 eV per atom above the lowest, with another gap and another ranking of the magnetic orders.", "r²SCAN puts the filled 5f levels of plutonium too high and the empty ones too low, so the real gap may be much wider than r²SCAN's, as it was by 1.5 to 2 eV in our tests of three dioxides.", "r²SCAN+rVV10 can choose the wrong magnetic order, or give one to a crystal that really has none."], "caution": "Some of these results are doubtful; see the notes after them.", "values": {"electronic_permittivity": 3.92, "refractive_index": 1.98, "principal_refractive_indices": [1.881, 1.963, 2.093], "birefringence": 0.213, "reflectance_below_the_gap": 0.108, "electronic_polarisability_Å3_per_formula_unit": 15.3, "electronic_permittivity_tensor": [[3.58, 0, -0.2], [0, 3.85, 0], [-0.2, 0, 4.33]], "born_charges_e": [{"site": "Pu", "mean": 5.59, "tensor": [[4.48, 0.09, -0.34], [0.18, 5.5, -0.25], [-0.49, 0.37, 6.8]]}, {"site": "Te", "mean": 4.11, "tensor": [[3.51, 0.08, -0.2], [-0.3, 4.06, -0.25], [-0.11, 0.49, 4.75]]}, {"site": "S", "mean": 4.17, "tensor": [[4.73, 0.18, -0.33], [0.11, 3.45, -0.22], [0.22, 0.45, 4.34]]}, {"site": "O1", "mean": -2.04, "tensor": [[-1.89, 0.21, 0.33], [0.91, -2.47, 0.45], [0.79, 0.25, -1.78]]}, {"site": "O2", "mean": -2.25, "tensor": [[-0.99, 0.04, -0.24], [-0.01, -1.05, 0.14], [-1.43, 0.1, -4.69]]}, {"site": "O3", "mean": -2.19, "tensor": [[-2.02, -0.08, 0.51], [-0.34, -2.97, 0.09], [1.34, 0.11, -1.58]]}, {"site": "O4", "mean": -1.88, "tensor": [[-2.08, 0.66, 0.4], [0.8, -2.2, 0.3], [0.22, 0.26, -1.36]]}, {"site": "O5", "mean": -1.79, "tensor": [[-1.18, 0.02, -0.19], [-0.04, -0.99, -0.24], [-0.43, -0.37, -3.22]]}, {"site": "O6", "mean": -1.93, "tensor": [[-1.95, -0.4, 0.4], [-0.45, -2.11, 0.6], [0.32, 0.44, -1.73]]}, {"site": "O7", "mean": -1.78, "tensor": [[-2.6, 0.67, -0.33], [0.47, -1.23, 0.06], [-0.43, 0.21, -1.52]]}]}, "structure": {"cell": {"a": 7.384, "b": 13.495, "c": 5.531, "beta": 109.37}, "sites": [["Pu", "4e", 0.0821, 0.1323, 0.4119], ["Te", "4e", 0.2459, 0.6269, 0.7749], ["S", "4e", 0.3785, 0.137, 0.0992], ["O", "4e", 0.0748, 0.7221, 0.8323], ["O", "4e", 0.0835, 0.5844, 0.4568], ["O", "4e", 0.1375, 0.5419, 0.9634], ["O", "4e", 0.249, 0.2182, 0.1348], ["O", "4e", 0.3059, 0.0965, 0.8385], ["O", "4e", 0.3624, 0.0621, 0.2904], ["O", "4e", 0.4255, 0.6731, 0.3374]], "relaxed_in": "r²SCAN+rVV10", "starting_structure": "a measured one from the Crystallography Open Database"}, "ground_state": {"method": "r²SCAN+rVV10", "program": "dft", "energy_above_hull_meV_per_atom": 0, "magnetic_order": "ferromagnetic", "kind_of_order_is_decided_in_this_method": false}, "notes_on_the_results": {"notes": ["Light that passes straight through the layers has indices of 1.963 and 2.091, which differ by 0.128.", "Where the gap without exact exchange is narrow or closed, as it is here, HSE06's electronic permittivity can be far off.", "The remaining notes are on the crystal's structure and ground state.", "The ground state's moments on plutonium are the spins alone, without the orbital moments that spin–orbit coupling brings. The real moments on plutonium, and their order, may be quite different, or they may vanish.", "The magnetic order is undecided, since the lowest states are too close to rank with confidence.", "The gap depends on the order: in r²SCAN+rVV10 and on the same k-points, another state, with opposed spins and no net moment, has a gap that is 0.08 eV wider."]}, "run_times": {"this_property": ["HSE06 single point (40 atoms, 18 k-points, spin-polarised): 56 min on 16 vCPUs (Intel Xeon).", "HSE06 DFPT permittivity and Born charges with their ground state (40 atoms, 18 k-points, spin-polarised): 2.4 h on 32 vCPUs (Intel Xeon).", "Together these used 93 vCPU-hours."]}}